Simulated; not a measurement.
{"formula": "Sr3Ta2VO9", "space_group": "P-3m1", "property": "phonon spectrum", "method": {"name": "harmonic phonons by finite displacements in r²SCAN+U", "program": "Our DFT code for the forces and phonopy 4.13 for the interpolation, with our own scripts for the force constants and sums", "known_error": "In our tests of r²SCAN, 11 of 136 crystals with a measured structure had an imaginary mode, and in 7 crystals whose lowest mode was at 20i to 73i cm⁻¹, VASP's lay within 9 cm⁻¹ of it."}, "notes": ["The force constants are from frozen waves at 6 distinct wavevectors, on a superlattice that is at least 11 Å across.", "Its magnetic state has less symmetry than its space group, as has any distortion that comes with it, which can split modes, and where it makes two kinds of one named point, the softer is listed.", "The LO–TO splitting is from Born charges and ε∞ found by perturbation theory in our DFT code with PBEsol+U, on the crystal as relaxed in PBEsol+U, with a U of 2.4 eV on V, so the longitudinal modes and the highest frequency are less sure than the rest.", "The optical frequencies at Γ are without the shift of the longitudinal modes.", "The zone's boundary is listed only where a wave doubles the cell.", "The dispersion's lines are in the reciprocal axes of the conventional cell, and run from Γ up to the wave that doubles the primitive cell. A point with * is interpolated, which is least sure for the lowest branches, and can make a real mode imaginary. At ζ = 0 the longitudinal modes have their shift for that direction. The moments make some equivalent directions unlike. Each line is only one of those, and its indices don't say which.", "A negative frequency is an imaginary one.", "The values leave out spin–orbit coupling.", "The remaining notes are on the crystal's structure and ground state.", "In our tests on oxides, the gap in r²SCAN with a U missed measured ones by 0.5 eV on average, and was about as often too wide as too narrow.", "r²SCAN+U can choose the wrong magnetic order, or give one to a crystal that really has none."], "caution": "Some of these results are doubtful; see the notes after them.", "structure": {"cell": {"a": 5.664, "c": 6.97}, "sites": [["Sr", "1a", 0, 0, 0], ["Sr", "2d", "1/3", "2/3", 0.3393], ["Ta", "2d", "1/3", "2/3", 0.8236], ["V", "1b", 0, 0, 0.5], ["O", "3e", 0.5, 0, 0], ["O", "6i", 0.1694, 0.8306, 0.6724]], "relaxed_in": "r²SCAN+U (U = 1 eV on V)", "starting_structure": "a calculated one from the Alexandria database"}, "values": {"has_imaginary_modes": true, "most_imaginary_frequency_cm-1": -124, "most_imaginary_at": "A", "highest_frequency_cm-1": 854, "optical_frequencies_at_gamma_cm-1": [47, 54, 62, 78, 92, 92, 92, 96, 96, 101, 102, 102, 104, 110, 110, 219, 239, 243, 244, 245, 247, 260, 263, 279, 328, 331, 332, 374, 377, 410, 410, 417, 432, 593, 595, 631, 682, 687, 692, 695, 775, 847], "highest_longitudinal_frequency_at_gamma_cm-1": 853, "frequencies_at_zone_boundary_cm-1": {"A": [-124, -122, -121, 67, 67, 77, 77, 93, 107, 107, 110, 118, 119, 127, 128, 129, 131, 176, 201, 210, 226, 229, 267, 271, 292, 295, 310, 310, 313, 361, 362, 408, 416, 417, 417, 421, 594, 595, 685, 688, 690, 695, 729, 771, 854], "M": [-110, 73, 75, 83, 89, 90, 92, 92, 96, 115, 125, 130, 138, 139, 159, 172, 181, 183, 198, 216, 232, 236, 253, 272, 301, 310, 316, 324, 342, 366, 367, 379, 380, 422, 432, 437, 588, 597, 628, 684, 693, 696, 756, 798, 826], "L": [53, 76, 77, 85, 85, 86, 89, 93, 95, 101, 113, 122, 132, 152, 160, 162, 171, 182, 186, 225, 238, 260, 268, 276, 289, 301, 310, 318, 323, 349, 362, 384, 386, 420, 440, 445, 586, 602, 614, 688, 691, 695, 752, 798, 825]}, "dispersion_cm-1": {"(ζ, 0, 0)": {"ζ = 0": [0, 0, 0, 48, 54, 62, 78, 92, 92, 92, 96, 101, 102, 102, 103, 104, 110, 138, 219, 242, 244, 245, 246, 249, 261, 279, 312, 331, 331, 374, 377, 380, 410, 410, 417, 432, 594, 631, 635, 682, 687, 695, 737, 775, 847], "ζ = 1/4*": [-83, 54, 59, 81, 93, 93, 94, 96, 98, 100, 102, 111, 112, 113, 133, 135, 156, 164, 201, 220, 232, 238, 259, 260, 290, 302, 306, 321, 328, 375, 377, 392, 398, 400, 432, 433, 592, 613, 629, 686, 691, 696, 746, 786, 838], "ζ = 1/2": [-107, 73, 75, 84, 89, 90, 92, 92, 95, 115, 125, 130, 137, 140, 159, 172, 180, 181, 197, 217, 229, 239, 253, 270, 307, 311, 317, 325, 341, 366, 369, 374, 380, 422, 432, 438, 589, 596, 627, 687, 695, 697, 755, 802, 823]}, "(ζ, ζ, 0)": {"ζ = 0": [0, 0, 0, 47, 54, 62, 78, 92, 92, 92, 96, 101, 102, 102, 103, 104, 110, 138, 219, 240, 244, 245, 246, 248, 262, 279, 314, 329, 331, 374, 377, 381, 410, 410, 417, 432, 594, 631, 636, 682, 687, 693, 738, 775, 847], "ζ = 1/3*": [72, 77, 85, 86, 87, 88, 88, 93, 96, 97, 104, 106, 133, 133, 139, 172, 185, 185, 226, 233, 234, 240, 265, 267, 304, 315, 315, 347, 350, 354, 359, 360, 364, 433, 434, 436, 580, 613, 614, 687, 690, 700, 759, 812, 813], "ζ = 1/2": [-107, 73, 75, 84, 89, 90, 92, 92, 95, 115, 125, 130, 137, 140, 159, 172, 180, 181, 197, 217, 229, 239, 253, 270, 307, 311, 317, 325, 341, 366, 369, 374, 380, 422, 432, 438, 589, 596, 627, 687, 695, 697, 755, 802, 823]}, "(0, 0, ζ)": {"ζ = 0": [0, 0, 0, 47, 54, 62, 78, 92, 92, 92, 96, 96, 101, 102, 104, 110, 110, 144, 219, 239, 243, 244, 245, 247, 260, 263, 304, 328, 332, 374, 377, 384, 410, 410, 417, 432, 593, 595, 682, 687, 692, 695, 713, 775, 853], "ζ = 1/4*": [-97, -93, -91, 44, 44, 72, 87, 87, 93, 101, 101, 106, 113, 114, 126, 128, 142, 154, 202, 229, 232, 236, 259, 262, 272, 275, 308, 324, 327, 367, 369, 394, 413, 414, 415, 430, 593, 595, 683, 687, 691, 695, 720, 774, 853], "ζ = 1/2": [-124, -122, -121, 67, 67, 77, 77, 93, 107, 107, 110, 118, 119, 127, 128, 129, 131, 176, 201, 210, 226, 229, 267, 271, 292, 295, 310, 310, 313, 361, 362, 408, 416, 417, 417, 421, 594, 595, 685, 688, 690, 695, 729, 771, 854]}}, "density_of_states": {"bin_width_cm-1": 50, "percent_of_modes": [1, 17, 14, 8, 6, 8, 9, 7, 8, 0, 0, 3, 4, 7, 1, 3, 3, 0], "percent_imaginary": 2.1}, "mean_frequency_cm-1": null, "zero_point_energy_meV_per_atom": null, "vibrational_entropy_J_per_K_mol_atoms": null, "isochoric_heat_capacity_J_per_K_mol_atoms": null}, "ground_state": {"method": "r²SCAN+U", "program": "our DFT code", "energy_above_hull_meV_per_atom": 0, "magnetic_order": "antiferromagnetic"}, "notes_on_the_results": {"notes": ["There are imaginary modes at 3 of the 6 wavevectors that were calculated. The lowest calculated mode is 124i cm⁻¹ at A. It has 100% of its kinetic energy on O. O moves furthest. So the crystal would distort at 0 K, unless zero-point motion prevents it. Heat can make such a structure stable, which harmonic phonons can't show.", "The sums over the modes don't count as values, since they need every mode to be real. With every imaginary mode, which is 2.1% of all, taken as a real one of the same size, the sums over the zone give a mean frequency of 311 cm⁻¹, a zero-point energy of 57.9 meV per atom, and at 298 K an entropy of 24.7 and a heat capacity of 20.0 J/(K·mol of atoms). The lowest gap in the spectrum runs from 445 to 580 cm⁻¹.", "The forces are those of its calculated antiferromagnetic order at 0 K.", "The remaining notes are on the crystal's structure and ground state.", "The lowest calculated mixture of competing phases rests on the fitted energy of V, with which that metal's compounds are usually off by 0.1 eV for each of its atoms, and seldom by over 0.3. Alloys and other metal-rich compounds of V are left out in r²SCAN+U, and one of them might lower the mixture.", "A non-collinear magnetic order, of which none was calculated, is likely to be lower."]}, "run_times": {"this_property": ["Our DFT code, r²SCAN+U single point, 131 runs (spin-polarised): from 40 s (30 atoms, 144 k-points) to 2.4 min (60 atoms, 72 k-points) on 16 vCPUs, summing to 3.4 h.", "Our DFT code, PBEsol+U single point (30 atoms, 24 k-points, spin-polarised): 25 s on 4 vCPUs (AMD EPYC).", "Our DFT code, PBEsol+U single point, 2 runs (30 atoms, spin-polarised): 21 s (96 k-points) and 26 s (128 k-points) on 16 vCPUs (AMD EPYC).", "Our DFT code, PBEsol+U relaxation (30 atoms, 48 k-points, spin-polarised, 6 steps): 23 s on 16 vCPUs (AMD EPYC).", "Our DFT code, PBEsol+U single point with band energies, 2 runs (30 atoms, 96 k-points, spin-polarised): 35 s (bands at 46 k-points) and 58 s (bands at 117 k-points) on 16 vCPUs (AMD EPYC).", "Our DFT code, PBEsol+U DFPT permittivity and Born charges with their ground state (30 atoms, 72 k-points, further k-points of its own for the field's response, spin-polarised): 1.9 min on 16 vCPUs (AMD EPYC).", "phonopy, phonon spectrum and thermal properties from given force constants (15 atoms): 6 s on 4 vCPUs (AMD EPYC).", "phonopy, phonon density of states from given force constants (15 atoms): 3 s on 4 vCPUs (AMD EPYC).", "phonopy, phonon dispersion from given force constants (15 atoms): 2 s on 4 vCPUs (AMD EPYC).", "Together these used 56 vCPU-hours."]}}